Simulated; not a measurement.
{"material": "amorphous Si₆₉Mg₃₁ oxynitride with 64% N", "nominal_atomic_percent": {"Mg": 13.59, "N": 35.93, "O": 20.21, "Si": 30.26}, "how_its_cells_were_made": "The learned potential PET-MAD-S 1.6 cooled 6 melts of about 100 atoms (starting temperature 3500 to 4000 K) at 78 to 89 K/ps, with its pressure corrected to DFT's, to 45% of their starting temperature, and then to 300 K in a few ps. VASP, in r²SCAN+rVV10 without spin, then relaxed each glass's atoms and volume at 0 K. Springs kept the hot anions from pairing. So fast a quench leaves more disorder than a real glass has, and the composition may really crystallise or unmix.", "cells": 6, "density": {"method": "The volume that VASP's r²SCAN+rVV10 gave after the learned potential's quench.", "known_error": "It was 4% from the measured density (root mean square) in 45 oxide glasses and dense films.", "g_per_cm3": 2.9}, "thermal_conductivity": {"method": "Calculated by the harmonic theory of Allen and Feldman, in r²SCAN+rVV10 without spin, by our plane-wave PAW DFT code. That relaxed each cell's atoms again at its volume, to 0.003 eV/Å, and found its force constants by perturbation theory, at 500 eV and Γ. They were interpolated to 4×4×4 wavevectors, with the long-ranged forces of the Born charges. A mode's diffusivity sums its couplings to the others by the heat flux, and we gave that sum's delta function a Gaussian's standard deviation of 1.5 to 1.6 meV, which is four spacings of the lower half of the modes. The modes have Bose–Einstein statistics, and the structure is frozen at every temperature. Anharmonicity, the long free paths of sound waves, any electrons' heat and a film's interfaces are left out.", "known_error": "It usually reads low, and it failed its check on films. For about 55 bulk oxide glasses at room temperature, it gave a median 0.8 of the measured value, and 0.65 to 1.1 for eight in ten. About a quarter of those were measured as diffusivities, which we multiplied by our own heat capacities. For 19 oxide and nitride films the median was 0.8 too, but that range was 0.5 to 1.6, and it predicted the changes between one laboratory's films no better than assuming none. In–Zn and In–Ga–Zn oxides read 0.45 to 0.75, and no oxide of Hf or Zr could be checked. Other temperatures are nearly unchecked, and the cold values can be much lower still, as Si₃N₄'s was at 100 K.", "numerical_tests": "In tests on three to fourteen oxide cells each, other k-points, a higher cutoff or HSE06 moved the value at 300 K by under 2%. Twice the atoms moved Al₂O₃'s by 2%, and SiO₂'s by −1 ± 8%. VASP's force constants, with our own sum, agreed within 3% in two cells.", "cautions": ["Some of these results are doubtful; see the notes after them."], "at_300_k_w_per_m_k": 1.24, "its_standard_error_over_the_cells": 0.02, "by_cell_at_300_k_w_per_m_k": {"1": 1.2, "2": 1.29, "3": 1.3, "4": 1.25, "5": 1.16, "6": 1.27}, "thermal_diffusivity_at_300_k_mm2_per_s": 0.57, "by_temperature_w_per_m_k": {"100 K": 0.499, "150 K": 0.778, "200 K": 0.983, "250 K": 1.13, "300 K": 1.24, "400 K": 1.39, "500 K": 1.47, "600 K": 1.53}, "notes_on_the_results": {"cautions": ["In cells 1, 3, 4 and 6, halving or doubling the Gaussian changes the value at 100 K by 10 to 13%."]}}, "minimum_thermal_conductivity": {"method": "Cahill and Pohl's formula, for comparison, with the speeds of sound from Voigt's averages of VASP's r²SCAN+rVV10 elastic constants. For those a learned potential proposed how the ions follow a strain.", "known_error": "For about 75 oxides and nitrides, the value at 300 K was a median 1.0 times the measured one, and 0.7 to 1.6 for eight in ten. Such cells' Young's moduli average about a fifth under the measured ones, so the speeds are probably a tenth low.", "longitudinal_and_transverse_speeds_km_per_s": [8.55, 4.88], "at_300_k_w_per_m_k": 1.5, "at_high_temperature_w_per_m_k": 2.0}, "thermodynamics": {"method": "Our harmonic sums over the same r²SCAN+rVV10 modes of our DFT code, at constant volume.", "known_error": "They weren't checked against measurements. They leave out anharmonicity, expansion, the glass transition and the configurational entropy.", "heat_capacity_j_per_g_k": {"100 K": 0.216, "150 K": 0.382, "200 K": 0.527, "250 K": 0.65, "300 K": 0.751, "400 K": 0.898, "500 K": 0.993, "600 K": 1.06}, "vibrational_entropy_at_300_k_j_per_k_and_mole_of_atoms": 12.4, "zero_point_energy_mev_per_atom": 100.0}, "vibrations": {"method": "Our sums over the same harmonic r²SCAN+rVV10 modes and Allen–Feldman diffusivities of our DFT code, with the cells pooled. A participation ratio is 1 where all atoms share a mode's energy equally.", "known_error": "They weren't checked against measurements. In four cells of various glasses, VASP's wavenumbers agreed within about 5 cm⁻¹ (root mean square). So small a cell describes the lowest band poorly, and overstates a localised mode's participation ratio.", "columns": ["per cent of the modes", "their mean diffusivity in mm²/s", "per cent of the conductivity at 300 K", "their mean participation ratio at Γ", "per cent of the infrared intensity at Γ, by the Born charges of every cell"], "by_wavenumber_per_cm": {"0 to 100": [2.1, 1.439, 8.6, 0.17, 0.4], "100 to 200": [10.1, 0.81, 22.7, 0.37, 1.7], "200 to 300": [13.7, 0.685, 24.2, 0.42, 2.8], "300 to 400": [13.8, 0.598, 19.1, 0.47, 4.4], "400 to 500": [12.7, 0.477, 12.3, 0.47, 8.9], "500 to 600": [9.4, 0.358, 5.7, 0.4, 7.8], "600 to 700": [7.1, 0.255, 2.5, 0.32, 6.2], "700 to 800": [7.4, 0.19, 1.5, 0.25, 12.6], "800 to 900": [7.7, 0.209, 1.4, 0.21, 22.3], "900 to 1000": [7.0, 0.225, 1.0, 0.18, 17.0], "1000 to 1100": [5.2, 0.25, 0.6, 0.15, 10.0], "1100 to 1200": [3.0, 0.199, 0.2, 0.08, 5.0], "1200 to 1300": [0.6, 0.051, 0.0, 0.03, 0.8], "1300 to 1400": [0.1, 0.024, 0.0, 0.02, 0.1]}}, "dielectric_response": {"method": "Perturbation theory in r²SCAN+rVV10 by our DFT code, on a shifted 2×2×2 mesh, with the ions' part from the harmonic modes at Γ. One soft mode can dominate that part in a cell, so these are medians over every cell.", "known_error": "These weren't themselves checked against measurements. In 356 oxide cells both constants were a median 2% above those of a method in VASP, whose static constant erred by about 25% against measured oxides. That one was 1.6 to 1.8 times too high for five of nine films with much La or Zr, and only 0.4 to 0.6 of the four highest measured constants, those of Nb₂O₅, SrTa₂O₆, LaLuO₃ and a bismuth borate.", "electronic_dielectric_constant": 3.5, "static_dielectric_constant": 9.24, "mean_born_charges_e": {"Mg": 2.09, "N": -2.33, "O": -1.98, "Si": 3.13}}, "run_times": ["r²SCAN+rVV10 relaxation, perturbation theory with a field and Allen–Feldman sums in our DFT code, 6 runs (100 to 101 atoms): 328 to 471 s each on 16 vCPUs (AMD EPYC)."]}